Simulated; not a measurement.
{"formula": "MgNbIrCu", "space_group": "F-43m", "property": "Bader charges", "method": {"name": "r²SCAN, with Bader's analysis of the density", "program": "our DFT code", "known_error": "In our tests on over 100 crystals, our DFT code's and VASP's mean charges of an element differed by 0.01 e in the median, and by about 0.3 e at most, in perchlorates, where our DFT code's match a calculation with all the electrons."}, "notes": ["A Bader charge is not an oxidation state: in a salt it's usually smaller, and in an alloy it also counts how the atoms share the space.", "Our own script averages the atoms' charges, and gives any maximum of the density on a bond between two like atoms of a non-metal or metalloid to those atoms.", "Electrons between the atoms, as in an electride, count as an atom's unless the density has a maximum there.", "The values leave out spin–orbit coupling."], "caution": "The crystal's structure or ground state is in some doubt; see the notes after the results.", "structure": {"cell": {"a": 6.244}, "sites": [["Mg", "4a", 0, 0, 0], ["Nb", "4b", 0.5, 0.5, 0.5], ["Ir", "4c", 0.25, 0.25, 0.25], ["Cu", "4d", 0.75, 0.75, 0.75]], "relaxed_in": "r²SCAN", "starting_structure": "a calculated one from the Alexandria database"}, "values": {"mean_charges_e": {"Mg": 1.6, "Nb": 1.22, "Ir": -2.24, "Cu": -0.58}, "mean_basin_volumes_Å3": {"Mg": 5.0, "Nb": 14.1, "Ir": 26.3, "Cu": 15.4}}, "ground_state": {"method": "r²SCAN", "program": "our DFT code", "energy_above_hull_meV_per_atom": 102, "magnetic_order": "ferromagnetic", "kind_of_order_is_decided_in_this_method": false}, "notes_on_the_results": {"notes": ["The remaining notes are on the crystal's structure and ground state.", "The magnetic order is undecided, since the lowest states are too close to rank with confidence. DFT often gives a metal weak moments that the real one lacks, so this one's may not be real.", "The moments vanish in a run with spin–orbit coupling, so the magnetic order that is given may exist only without it."]}, "run_times": {"this_property": ["Our DFT code, r²SCAN single point with Bader charges (4 atoms, 15×15×15 k-mesh, spin-polarised): 86 s on 4 vCPUs (Intel Xeon)."]}}